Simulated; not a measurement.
{"formula": "GaCrCl2F", "space_group": "P4/mmm", "property": "Bader charges", "method": {"name": "r²SCAN+U (U = 1 eV on Cr), with Bader's analysis of the density", "program": "our DFT code", "known_error": "In our tests on over 100 crystals, our DFT code's and VASP's mean charges of an element differed by 0.01 e in the median, and by about 0.3 e at most, in perchlorates, where our DFT code's match a calculation with all the electrons."}, "notes": ["A Bader charge is not an oxidation state: in a salt it's usually smaller, and in an alloy it also counts how the atoms share the space.", "Our own script averages the atoms' charges, and gives any maximum of the density on a bond between two like atoms of a non-metal or metalloid to those atoms.", "The remaining notes are on the crystal's structure and ground state.", "In our tests on five chlorides and bromides, the gap in r²SCAN with a U was up to 1.5 eV too narrow. We have tested no fluoride, whose gap may be several eV too narrow.", "r²SCAN+U can choose the wrong magnetic order, or give one to a crystal that really has none."], "caution": "The crystal's structure or ground state is in some doubt; see the notes after the results.", "structure": {"cell": {"a": 5.131, "c": 3.884}, "sites": [["Ga", "1a", 0, 0, 0], ["Cr", "1d", 0.5, 0.5, 0.5], ["Cl", "2e", 0, 0.5, 0.5], ["F", "1c", 0.5, 0.5, 0]], "relaxed_in": "r²SCAN+U (U = 1 eV on Cr)", "starting_structure": "a calculated one from the Alexandria database"}, "values": {"mean_charges_e": {"Ga": 0.78, "Cr": 1.52, "Cl": -0.76, "F": -0.79}, "mean_basin_volumes_Å3": {"Ga": 23.5, "Cr": 10.7, "Cl": 27.0, "F": 14.1}}, "ground_state": {"method": "r²SCAN+U", "program": "our DFT code", "energy_above_hull_meV_per_atom": 115, "magnetic_order": "antiferromagnetic", "kind_of_order_is_decided_in_this_method": false}, "notes_on_the_results": {"notes": ["The remaining notes are on the crystal's structure and ground state.", "The magnetic order is in doubt, since the runs that ranked the orders may have filled the orbitals differently.", "In its magnetic order, a distortion strains the crystal by up to 0.8%, which is averaged out in the structure that is given."]}, "run_times": {"this_property": ["Our DFT code, r²SCAN+U single point with Bader charges (10 atoms, 512 k-points, spin-polarised): 22 s on 16 vCPUs (Intel Xeon)."]}}